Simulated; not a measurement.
{"material": "amorphous SiO₂/largely crystalline HfO₂ with an oxide layer of 50% Ga and 50% Sr", "family": "dipole layers between amorphous silica and largely crystalline hafnia", "design": {"dopant": "Sr", "codopant": "Ga", "share": 50}, "added_cations_1e14_per_cm2": {"Ga": 3.63, "Sr": 3.63}, "method": "Learned potentials made this structure. NEP89 quenched the two films, and PET-MAD relaxed them, and then, with every mass set to 25 u, melted the middle of the stack at 5000 K, held it at 3200 K for 4.5 ps, cooled it to 1400 K in 9 ps and then to 100 K, and relaxed it. r²SCAN at 500 eV (PAW, Γ point, dipole correction) then relaxed it for up to 12 steps, towards 0.12 eV/Å. Atoms tagged 0 stayed where the potentials put them, and those tagged 2 moved as one body. The undoped stacks' and crystalline oxides' values were calculated beforehand in the DFT code, with the same PAW files. A threshold shift is the vacuum step of a blank, which is the same stack with a layer of HfO₂, less this stack's.", "check_against_measurements": "This method missed its check: for six elements, differences between mean shifts were 0.32 V off, where 0.25 was allowed and predicting no change gives 0.44. That supports a large change's direction, and not its size. The other quantities are unchecked. No measured shift was compared for Ga. Measured with Sr alone, in other stacks: the most negative of five caps of unknown dose (Kirsch et al., Applied Physics Letters, 2008), whose shifts were 0.25 to 0.6 V in size (Sivasubramani et al., VLSI Symposium 2007).", "limits": "There is no silicon channel, gate metal or fixed charge, and the layer was put at the interface by hand. The potentials have no explicit long-range electrostatics. PET-MAD's energies favour large dipoles more than r²SCAN's do, so it probably exaggerates differences between layers. The slab's free faces can set its gap. The melt's height is fixed by an assumed volume for each oxide, which the added thickness mostly repeats.", "note": "This is one small glass. Its step scatters from glass to glass by 0.6 to 1.2 V, depending on the layer, so only the mean of many is a prediction. A state's shares are as the DFT code divides it among the atoms, and another division would give other shares.", "zero_of_the_shifts": "The blank only adds HfO₂ to HfO₂, which should shift nothing, yet its vacuum step lies 0.26 ± 0.05 V from that of the stack with no layer, for an unknown cause. So the zero of these shifts is unsure by about that much, and those from the blank were mostly more negative than the measured ones.", "threshold_shift_of_all_cells_V": {"mean": -0.615, "standard_error": 0.08, "cells": 128, "mean_from_the_stack_with_no_layer": -0.35}, "r2SCAN": {"vacuum_step_hafnia_less_silica_eV": 0.75, "slab_gap_eV": 3.011, "highest_filled_state_shares": {"Si": 0.0, "O": 0.95, "Hf": 0.05, "Ga": 0.0, "Sr": 0.0}, "lowest_empty_state_shares": {"Si": 0.1, "O": 0.62, "Hf": 0.11, "Ga": 0.14, "Sr": 0.03}, "threshold_shift_V": -2.591, "largest_force_left_eV_per_angstrom": 0.095, "dopants": {"Ga": {"effective_coordination_number": 3.86, "oxygen_bond_angstrom": 1.842, "share_of_its_oxygens_on_Si": 0.64, "share_of_its_oxygens_on_Hf": 0.29}, "Sr": {"effective_coordination_number": 5.51, "oxygen_bond_angstrom": 2.572, "share_of_its_oxygens_on_Si": 0.24, "share_of_its_oxygens_on_Hf": 0.84}}, "Si_O_Si_bridges": 41, "oxygens_on_one_Si": 14, "O_O_bonds": 0}, "structure_from_the_learned_potentials": {"cell_angstrom": [10.5, 10.5, 29.0], "elements": "Si O O O O Si Si O O O Si O Si O O Si Si O Si Si O O O O O O O Si O O Si O O O O O O O Si O Si Si O O Si O Si O O O O Si O O O O Si O O O Si O O Si O O Si O O Si Si Si O O O O Hf O O Hf Hf O O O O O Hf O O O O O Hf O O O Hf O O O O O O Hf O O Hf Hf Hf O O O O O Hf O O Hf Hf Hf O O Hf O O Hf O O O O Hf Hf O O Hf O Hf O Hf Hf O Hf Hf O O Ga O O O O O Sr O Ga Ga O Ga Sr Sr O O Sr", "tags": "111110100100100011010101010011010011110010011010100100100001111001011011112111211211121112121122212211112122121221111112222221212122112222122222111111111111111111", "positions_angstrom": [[6.233, 8.356, 16.669], [5.381, 7.116, 11.598], [2.889, 8.323, 10.793], [6.582, 9.359, 12.252], [6.69, 9.152, 17.988], [1.683, 9.349, 5.984], [9.121, 6.883, 9.693], [3.358, 4.165, 8.58], [4.925, 0.256, 5.742], [8.037, 7.892, 10.453], [9.61, 0.079, 6.169], [5.833, 0.377, 8.209], [3.643, 1.798, 11.477], [0.012, 7.313, 8.861], [5.95, 8.423, 5.412], [5.747, 9.278, 8.478], [8.587, 2.591, 10.033], [2.476, 2.544, 12.235], [7.364, 8.308, 6.256], [6.421, 3.194, 11.959], [2.105, 6.207, 7.828], [0.433, 4.437, 12.642], [8.967, 1.576, 5.99], [7.39, 2.375, 13.078], [4.511, 8.769, 7.533], [5.36, 8.786, 9.933], [7.072, 8.589, 7.84], [4.584, 9.181, 5.939], [8.838, 1.376, 11.137], [3.476, 0.184, 11.57], [1.116, 0.447, 8.289], [6.168, 4.671, 12.495], [8.209, 4.13, 6.681], [3.106, 8.949, 5.261], [4.649, 8.963, 16.483], [1.585, 2.486, 15.25], [7.204, 3.284, 10.564], [5.106, 2.282, 11.994], [8.014, 2.541, 6.913], [8.266, 6.064, 8.581], [6.827, 7.919, 11.613], [0.682, 6.831, 7.456], [0.907, 7.991, 6.378], [1.329, 9.565, 12.437], [8.802, 1.413, 12.787], [1.533, 2.036, 8.274], [2.042, 9.427, 13.96], [8.243, 2.182, 8.484], [1.566, 5.13, 10.271], [2.145, 10.183, 7.296], [6.48, 2.259, 6.505], [2.235, 9.778, 11.076], [10.131, 0.107, 7.726], [10.202, 5.732, 6.8], [10.102, 1.992, 13.49], [7.892, 6.78, 6.087], [8.597, 5.654, 7.031], [3.987, 2.076, 7.314], [8.492, 9.428, 5.849], [9.72, 6.073, 10.982], [6.658, 5.812, 13.548], [3.947, 6.352, 9.643], [9.871, 3.584, 10.224], [5.31, 1.259, 6.946], [0.48, 10.253, 5.29], [3.624, 2.01, 9.89], [3.064, 2.584, 8.512], [1.364, 10.358, 9.827], [5.416, 6.266, 14.495], [2.675, 5.5, 9.147], [4.313, 7.639, 10.498], [0.193, 4.742, 11.075], [10.254, 2.072, 17.323], [6.981, 5.913, 19.806], [1.953, 9.303, 21.925], [2.139, 10.135, 17.205], [0.575, 8.005, 16.793], [6.161, 3.805, 18.105], [8.952, 9.303, 21.924], [3.509, 6.558, 15.276], [1.816, 5.897, 19.056], [3.704, 8.977, 23.738], [2.497, 7.303, 16.841], [2.052, 4.157, 17.852], [10.376, 7.123, 15.247], [1.949, 1.33, 21.724], [6.49, 4.842, 16.215], [9.969, 9.729, 17.19], [3.817, 10.227, 19.851], [5.452, 4.052, 21.924], [7.167, 9.975, 20.207], [8.953, 4.055, 21.927], [5.202, 5.484, 18.832], [5.135, 3.546, 15.18], [3.702, 1.284, 23.678], [0.201, 6.536, 23.688], [3.704, 10.416, 22.207], [5.735, 0.568, 14.782], [7.203, 6.535, 23.683], [1.954, 4.055, 21.922], [8.381, 4.985, 17.237], [4.769, 7.544, 19.044], [3.954, 1.68, 16.882], [6.597, 8.106, 19.8], [0.205, 3.725, 23.737], [10.458, 0.093, 19.988], [5.452, 7.831, 23.314], [0.202, 10.418, 22.208], [8.4, 2.817, 17.764], [7.201, 3.725, 23.739], [2.978, 0.139, 14.427], [0.202, 8.979, 23.737], [8.95, 1.331, 21.727], [7.828, 1.087, 18.397], [3.183, 3.523, 16.319], [3.602, 5.147, 19.923], [0.305, 5.224, 20.088], [8.934, 9.974, 18.987], [8.998, 5.74, 19.067], [8.952, 7.831, 23.314], [8.954, 6.582, 21.73], [3.704, 6.535, 23.686], [5.452, 2.58, 23.313], [5.45, 1.33, 21.727], [0.202, 1.285, 23.68], [3.285, 8.941, 18.515], [7.201, 8.976, 23.738], [0.7, 9.606, 14.9], [5.45, 6.578, 21.73], [8.499, 0.038, 13.577], [8.952, 2.58, 23.313], [1.952, 7.832, 23.317], [8.965, 3.721, 19.383], [0.087, 6.343, 17.826], [0.203, 5.17, 22.215], [5.453, 9.302, 21.922], [3.703, 5.169, 22.212], [7.203, 1.284, 23.684], [0.778, 0.704, 16.275], [7.203, 5.167, 22.212], [1.951, 6.582, 21.733], [1.953, 2.58, 23.31], [7.204, 10.418, 22.21], [3.702, 3.726, 23.737], [4.359, 5.265, 16.9], [6.35, 2.266, 14.806], [7.081, 8.619, 15.309], [8.576, 7.882, 19.209], [7.718, 5.2, 14.588], [2.489, 4.954, 14.961], [1.773, 7.921, 19.161], [0.678, 2.479, 19.791], [6.347, 6.767, 17.061], [6.822, 9.823, 13.984], [1.211, 2.901, 13.434], [7.518, 6.988, 12.791], [4.149, 0.198, 15.829], [5.537, 1.351, 19.226], [9.646, 8.248, 13.377], [2.731, 7.98, 14.065], [7.637, 2.903, 15.875], [10.15, 4.823, 15.5]]}, "structure_after_r2SCAN": {"cell_angstrom": [10.5, 10.5, 29.0], "elements": "Si O O O O Si Si O O O Si O Si O O Si Si O Si Si O O O O O O O Si O O Si O O O O O O O Si O Si Si O O Si O Si O O O O Si O O O O Si O O O Si O O Si O O Si O O Si Si Si O O O O Hf O O Hf Hf O O O O O Hf O O O O O Hf O O O Hf O O O O O O Hf O O Hf Hf Hf O O O O O Hf O O Hf Hf Hf O O Hf O O Hf O O O O Hf Hf O O Hf O Hf O Hf Hf O Hf Hf O O Ga O O O O O Sr O Ga Ga O Ga Sr Sr O O Sr", "tags": "111110100100100011010101010011010011110010011010100100100001111001011011112111211211121112121122212211112122121221111112222221212122112222122222111111111111111111", "positions_angstrom": [[6.342, 8.367, 16.588], [5.42, 7.115, 11.57], [2.904, 8.321, 10.744], [6.598, 9.376, 12.204], [6.783, 9.159, 17.912], [1.683, 9.349, 5.984], [9.126, 6.879, 9.693], [3.358, 4.165, 8.58], [4.925, 0.256, 5.742], [8.055, 7.91, 10.414], [9.61, 0.079, 6.169], [5.833, 0.377, 8.209], [3.712, 1.787, 11.45], [0.012, 7.313, 8.861], [5.95, 8.423, 5.412], [5.747, 9.278, 8.478], [8.624, 2.595, 10.018], [2.549, 2.543, 12.198], [7.364, 8.308, 6.256], [6.488, 3.192, 11.945], [2.105, 6.207, 7.828], [0.472, 4.408, 12.61], [8.967, 1.576, 5.99], [7.479, 2.372, 13.032], [4.511, 8.769, 7.533], [5.362, 8.786, 9.922], [7.072, 8.589, 7.84], [4.584, 9.181, 5.939], [8.904, 1.373, 11.087], [3.541, 0.172, 11.504], [1.116, 0.447, 8.289], [6.243, 4.674, 12.459], [8.209, 4.13, 6.681], [3.106, 8.949, 5.261], [4.761, 8.959, 16.392], [1.692, 2.462, 15.201], [7.258, 3.297, 10.543], [5.176, 2.274, 11.949], [8.014, 2.541, 6.913], [8.266, 6.064, 8.581], [6.861, 7.934, 11.589], [0.682, 6.831, 7.456], [0.907, 7.991, 6.378], [1.384, 9.582, 12.406], [8.877, 1.407, 12.74], [1.533, 2.036, 8.274], [2.146, 9.413, 13.906], [8.243, 2.182, 8.484], [1.571, 5.145, 10.266], [2.145, 10.183, 7.296], [6.48, 2.259, 6.505], [2.275, 9.784, 11.049], [10.131, 0.107, 7.726], [10.202, 5.732, 6.8], [10.194, 1.962, 13.422], [7.892, 6.78, 6.087], [8.597, 5.654, 7.031], [3.987, 2.076, 7.314], [8.492, 9.428, 5.849], [9.72, 6.054, 10.968], [6.742, 5.82, 13.504], [3.956, 6.339, 9.642], [9.909, 3.592, 10.168], [5.31, 1.259, 6.946], [0.48, 10.253, 5.29], [3.66, 2.004, 9.863], [3.064, 2.584, 8.512], [1.375, 10.354, 9.81], [5.497, 6.298, 14.421], [2.675, 5.5, 9.147], [4.332, 7.629, 10.493], [0.205, 4.734, 11.061], [10.371, 2.103, 17.272], [7.078, 5.929, 19.717], [2.058, 9.304, 21.837], [2.308, 10.19, 17.117], [0.679, 7.991, 16.766], [6.252, 3.815, 18.021], [9.056, 9.304, 21.836], [3.591, 6.55, 15.202], [1.918, 5.905, 19.054], [3.808, 8.978, 23.65], [2.601, 7.364, 16.72], [2.171, 4.173, 17.802], [10.471, 7.105, 15.225], [2.054, 1.332, 21.636], [6.605, 4.865, 16.17], [10.091, 9.742, 17.134], [3.947, 10.21, 19.76], [5.557, 4.053, 21.836], [7.27, 9.982, 20.12], [9.058, 4.056, 21.839], [5.295, 5.487, 18.776], [5.246, 3.577, 15.112], [3.807, 1.285, 23.59], [0.306, 6.537, 23.6], [3.809, 10.417, 22.119], [5.823, 0.581, 14.745], [7.307, 6.536, 23.595], [2.058, 4.056, 21.834], [8.483, 5.003, 17.177], [4.866, 7.533, 18.953], [4.083, 1.708, 16.805], [6.69, 8.116, 19.726], [0.31, 3.726, 23.649], [10.567, 0.108, 19.888], [5.557, 7.832, 23.226], [0.306, 10.419, 22.12], [8.513, 2.827, 17.702], [7.306, 3.726, 23.651], [3.132, 0.104, 14.31], [0.306, 8.98, 23.649], [9.055, 1.332, 21.639], [7.937, 1.098, 18.311], [3.291, 3.54, 16.273], [3.708, 5.14, 19.865], [0.391, 5.216, 20.02], [9.023, 9.987, 18.931], [9.098, 5.76, 19.016], [9.056, 7.832, 23.226], [9.058, 6.584, 21.642], [3.808, 6.536, 23.598], [5.556, 2.581, 23.225], [5.555, 1.331, 21.639], [0.307, 1.286, 23.592], [3.41, 8.942, 18.419], [7.305, 8.977, 23.65], [0.829, 9.592, 14.87], [5.555, 6.579, 21.642], [8.571, 0.02, 13.496], [9.057, 2.581, 23.225], [2.056, 7.833, 23.23], [9.037, 3.74, 19.315], [0.207, 6.322, 17.782], [0.308, 5.171, 22.127], [5.558, 9.303, 21.834], [3.808, 5.17, 22.124], [7.308, 1.285, 23.596], [0.86, 0.692, 16.255], [7.308, 5.168, 22.124], [2.056, 6.584, 21.645], [2.057, 2.581, 23.222], [7.308, 10.419, 22.122], [3.807, 3.727, 23.65], [4.453, 5.298, 16.829], [6.438, 2.267, 14.802], [7.203, 8.632, 15.234], [8.673, 7.898, 19.118], [7.82, 5.214, 14.522], [2.578, 4.94, 14.89], [1.878, 7.93, 19.04], [0.744, 2.49, 19.763], [6.457, 6.784, 16.972], [6.886, 9.843, 13.929], [1.294, 2.887, 13.412], [7.58, 7.002, 12.737], [4.212, 0.199, 15.778], [5.647, 1.364, 19.159], [9.712, 8.247, 13.411], [2.813, 7.953, 13.949], [7.766, 2.916, 15.801], [10.272, 4.812, 15.494]]}, "run_times": ["melt and quench of 2 cells with the learned potential PET-MAD, 64 runs (162 atoms): 2,303 to 5,479 s each on 4 vCPUs (AMD EPYC, Intel Xeon).", "r²SCAN relaxation, 128 runs (162 atoms): 106 to 926 s each on 16 vCPUs (AMD EPYC, Intel Xeon).", "HSE06 single point, 4 runs (162 atoms): 407 to 569 s each on 16 vCPUs (AMD EPYC)."]}